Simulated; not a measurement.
{"formula": "Ti3GeC2", "space_group": "P6_3/mmc", "property": "the optical frequencies, with the atoms that move in each", "method": {"name": "lattice dynamics at Γ, starting from the crystal as relaxed in AM05", "program": "VASP 6.6.1", "run_in": "AM05", "as_run": ["VASP calculated the vibrations at Γ from displacements in AM05, for the relaxed crystal."], "in_general": "The harmonic frequencies at the zone centre of the primitive cell are calculated in the ground state's own method and magnetic order, for a metal or an insulator. They leave out the longitudinal shift, anharmonicity and the rest of the zone, so they can't show that a crystal is stable. Against 15 or more crystals' measurements, r²SCAN's and HSE06's highest frequency was typically 2 or 3% off, more if soft. Our DFT code gives the force constants, or VASP the forces on displaced atoms, from which our own scripts take them. The scripts impose the crystal's symmetry and the acoustic sum rule, and find the modes."}, "notes": ["VASP calculated the vibrations at Γ from displacements in AM05, for the relaxed crystal."], "values": {"lowest_optical_vibration_at_Γ_in_cm⁻¹": 87, "highest_vibration_at_Γ_without_the_longitudinal_shift_in_cm⁻¹": 681}, "structure": {"cell": {"a": 3.059, "c": 17.7}, "sites": [["Ti", "2a", 0, 0, 0], ["Ti", "4f", "1/3", "2/3", 0.1326], ["Ge", "2b", 0, 0, 0.25], ["C", "4f", "1/3", "2/3", 0.5715]], "relaxed_in": "AM05", "starting_structure": "a calculated one from the Materials Project"}, "notes_on_the_results": {"notes": ["Optical vibrations at Γ in cm⁻¹, each with the element that has the largest share of its kinetic energy: 87 (×2, 86% Ti), 91 (×2, 89% Ge), 126 (×2, 69% Ge), 132 (86% Ti), 156 (75% Ge), 190 (×2, 82% Ti), 190 (×2, 93% Ti), 241 (66% Ge), 276 (94% Ti), 284 (×2, 99% Ti), 286 (×2, 100% Ti), 305 (71% Ti), 409 (98% Ti), 416 (94% Ti), 580 (85% C), 585 (84% C), 632 (×2, 93% C), 635 (×2, 92% C), 639 (×2, 86% C), 639 (×2, 86% C), 674 (94% C), 681 (94% C).", "Each element's frequency in cm⁻¹, if one of its atoms moved in every primitive cell, all in step, with the other atoms held, as a root mean square over sites and directions: Ti 288, Ge 148 and C 602. That leaves out the forces between an atom and its own copies, the nearest 3.1 Å away, so an atom that moved alone could be far faster. The root mean square of all the frequencies at Γ, with the three acoustic ones as zero, is 407 cm⁻¹."]}, "run_times": {"this_calculation": ["VASP, AM05 forces in one displaced cell for Γ phonons, 7 runs (12 atoms, 768 k-points): 2.6 to 10 min each on 16 vCPUs, summing to 47 min."]}}